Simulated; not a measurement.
{"formula": "BaAg2SiSe2S2", "space_group": "C2", "property": "electric field gradients and quadrupole couplings", "method": {"name": "r²SCAN+rVV10", "program": "dft", "known_error": "In our tests on 74 crystals, 83 quadrupole couplings of various elements lay typically 10% from the measured ones, and within 25% four times in five, though small ones can be far off."}, "notes": ["The gradients are for atoms at rest. Vzz is the tensor's principal value of largest size. A coupling is the size of eQVzz/h, for the isotope's tabulated quadrupole moment Q (Stone, IAEA, INDC(NDS)-0833, 2021).", "The remaining notes are on the crystal's structure and ground state.", "r²SCAN+rVV10 puts Cu's and Ag's filled d levels too high, so such a compound's gap is typically 0.6 to 1.1 eV too narrow, and can close."], "caution": "Some of these results are doubtful; see the notes after them.", "values": {"sites": {"Ag": {"Vzz_1e21_V_per_m2": -11.9, "asymmetry": 0.72}, "Ba": {"Vzz_1e21_V_per_m2": -3.79, "asymmetry": 0.17, "isotope": "137Ba", "quadrupole_coupling_size_MHz": 21.6, "highest_NQR_line_MHz": 10.9}, "Si": {"Vzz_1e21_V_per_m2": 1.02, "asymmetry": 0.47}, "Se": {"Vzz_1e21_V_per_m2": 22.0, "asymmetry": 0.85}, "S": {"Vzz_1e21_V_per_m2": 9.44, "asymmetry": 0.83, "Vzz_axis": "towards a neighbouring Si", "isotope": "33S", "quadrupole_coupling_size_MHz": 15.8, "highest_NQR_line_MHz": 8.77}}}, "structure": {"cell": {"a": 10.534, "b": 6.846, "c": 7.009, "beta": 130.06}, "sites": [["Ag", "4c", 0.197, 0, 0.6848], ["Ba", "2a", 0, 0.0231, 0], ["Si", "2b", 0, 0.4932, 0.5], ["Se", "4c", 0.1475, 0.6894, 0.8432], ["S", "4c", 0.1583, 0.3188, 0.48]], "relaxed_in": "r²SCAN+rVV10", "starting_structure": "a calculated one from the Open Quantum Materials Database"}, "ground_state": {"method": "r²SCAN+rVV10", "program": "dft", "energy_above_hull_meV_per_atom": 12, "magnetic_order": "none"}, "notes_on_the_results": {"notes": ["By Löwdin's projections, S's p orbital along the axis of Vzz holds 1.37 electrons, and the two across it 1.70 each on average. These counts move charge from anions to cations, so they compare only between sites with like neighbours, and to about 0.03 electron. In our tests such counts followed large changes of a gradient, but not always those of about 10%.", "Where the asymmetry is near 1, Vzz's sign and axis say little."]}, "run_times": {"this_property": ["r²SCAN+rVV10 single point with electric field gradients (8 atoms, 192 k-points): 29 s on 4 vCPUs (AMD EPYC).", "r²SCAN+rVV10 single point (8 atoms, 192 k-points): 36 s on 4 vCPUs (AMD EPYC).", "Together these used 4.3 vCPU-minutes."]}}